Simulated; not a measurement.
{"formula": "C22H34Cu2I2O4S4", "space_group": "C2/m", "property": "relaxed structure and formation energy", "method": {"name": "r²SCAN+rVV10", "program": "dft", "known_error": "On molecular and organic crystals with hydrogen in our tests, none with a Hubbard U, it put 14 formation energies 0.1 eV per atom below their measured enthalpies, and made volumes 5% too small, on average. Its competing phases and elements may have used one too. Put on one zero, their energies agreed within 0.13 meV per atom in nine of ten, but about one magnetic run in fifty ended in another state."}, "notes": ["The values with spin–orbit coupling rest on a further run, with no atom moved. All the others leave it out.", "The hull is built from a list of measured and predicted phases of these elements, in the same method. Most of those were relaxed by a learned potential and then loosely by DFT, which in a few left the potential's cell as it was.", "In our tests the cohesive energies of 22 transition metals missed by 0.4 eV per atom on average, and a compound carries its elements' errors in proportion.", "The formation energy leaves out zero-point energy, which matters with so much hydrogen.", "An organic compound can lie far above the hull and still keep, since its bonds change only over high barriers.", "The groups are judged by their atoms' distances, and leave out bonds to metals.", "A label such as H1 counts that element's sites, in the structure's order.", "Our list of phases has no other structure of this formula, so none was compared.", "r²SCAN binds monovalent Cu in halides too weakly against divalent Cu and the metal, by 0.3 to 0.5 eV for each Cu atom in our tests against measurement. So it makes the real CuCl, CuBr and CuI unstable, and halides with less Cu too stable.", "r²SCAN+rVV10 puts Cu's and Ag's filled d levels too high, so such a compound's gap is typically 0.6 to 1.1 eV too narrow, and can close."], "structure": {"cell": {"a": 8.159, "b": 18.673, "c": 9.286, "beta": 106.4}, "sites": [["Cu", "4i", 0.1692, 0, 0.5552], ["H", "4g", 0, 0.3685, 0], ["H", "8j", 0.0825, 0.1491, 0.1324], ["H", "8j", 0.0846, 0.3668, 0.7806], ["H", "8j", 0.102, 0.4439, 0.6772], ["H", "8j", 0.0769, 0.1559, 0.627], ["H", "8j", 0.1932, 0.1954, 0.0208], ["H", "8j", 0.2156, 0.2389, 0.3716], ["H", "8j", 0.159, 0.2628, 0.7567], ["H", "8j", 0.2095, 0.1305, 0.8027], ["C", "4g", 0, 0.4267, 0], ["C", "8j", 0.01, 0.4624, 0.8708], ["C", "8j", 0.0252, 0.418, 0.7414], ["C", "8j", 0.0806, 0.1972, 0.0637], ["C", "8j", 0.2361, 0.265, 0.272], ["C", "8j", 0.2087, 0.1578, 0.6984], ["O", "8j", 0.086, 0.2608, 0.1493], ["S", "8j", 0.1765, 0.3974, 0.4017], ["I", "4i", 0.0266, 0, 0.2598]], "relaxed_in": "r²SCAN+rVV10", "before_relaxation": {"source": "a measured one from the Crystallography Open Database", "space_group": "C2/m", "cell": {"a": 8.442, "b": 18.619, "c": 9.49, "beta": 106.85}, "sites": [["Cu", "4i", 0.1773, 0, 0.5587], ["H", "4g", 0, 0.3753, 0], ["H", "8j", 0.0765, 0.1531, 0.125], ["H", "8j", 0.0852, 0.3719, 0.7872], ["H", "8j", 0.1054, 0.4435, 0.7016], ["H", "8j", 0.1081, 0.1614, 0.6352], ["H", "8j", 0.1757, 0.1959, 0.0305], ["H", "8j", 0.1892, 0.2431, 0.3623], ["H", "8j", 0.1927, 0.2669, 0.7415], ["H", "8j", 0.2294, 0.1382, 0.7908], ["C", "4g", 0, 0.4263, 0], ["C", "8j", 0.0122, 0.462, 0.8743], ["C", "8j", 0.0307, 0.4177, 0.7477], ["C", "8j", 0.0754, 0.1966, 0.0646], ["C", "8j", 0.217, 0.2626, 0.2753], ["C", "8j", 0.2255, 0.1606, 0.6953], ["O", "8j", 0.0756, 0.2586, 0.1498], ["S", "8j", 0.1622, 0.3969, 0.3965], ["I", "4i", 0.0234, 0, 0.2717]]}}, "values": {"formation_energy_eV_per_atom": -0.188, "energy_above_hull_meV_per_atom": 147, "cohesive_energy_eV_per_atom": 4.36, "band_gap_eV": 2.54, "gap_is_direct": false, "least_direct_gap_eV": 2.58, "density_g_per_cm3": 2.13, "volume_Å3_per_atom": 9.98, "magnetic_order": "none", "formation_energy_with_spin_orbit_eV_per_atom": -0.187, "band_gap_with_spin_orbit_eV": 2.49, "least_direct_gap_with_spin_orbit_eV": 2.53, "covalent_groups_of_non_metals_per_formula_unit": {"C22H34O4S4": 1}, "dimensions_of_bonding": 1, "is_polar": false, "nearest_neighbours_Å": {"H–C": 1.09, "C–C": 1.39, "C–O": 1.42, "C–S": 1.82, "Cu–S": 2.27, "Cu–I": 2.66}, "neighbours": {"Cu": "2 S at 2.27 Å (116° apart), 2 I at 2.66 Å and 1 Cu at 2.66 Å [CuS₂I₂ tetrahedron, angles 104 to 120°]", "H1, H2, H3, H4, H5, H6, H7, H8 and H9": "1 C at 1.09 to 1.10 Å", "C1": "1 H at 1.09 Å and 2 C at 1.39 Å (C–C–C 123°)", "C2": "3 C (1 at 1.39, 1 at 1.41 and 1 at 1.49 Å)", "C3 and C6": "2 H at 1.09 Å (106 to 108° apart), 1 C at 1.49 to 1.51 Å and 1 S at 1.82 to 1.84 Å (C–C–S 116 to 118°)", "C4 and C5": "2 H at 1.10 Å (108° apart), 1 O at 1.42 Å and 1 C at 1.50 to 1.51 Å (O–C–C 109 to 110°)", "O": "2 C at 1.42 Å (112° apart)", "S": "2 C at 1.82 and 1.84 Å (104° apart) and 1 Cu at 2.27 Å", "I": "2 Cu at 2.66 Å (60° apart)"}, "lowest_mixture_of_other_formulas": [{"formula": "CH4", "space_group": "I-43m", "share_of_atoms": 0.453, "formation_energy_eV_per_atom": -0.258, "structure_is_from": "the Materials Project"}, {"formula": "C", "share_of_atoms": 0.233}, {"formula": "(H3O)I·2H2O", "space_group": "Cc", "share_of_atoms": 0.216, "formation_energy_eV_per_atom": -0.923, "structure_is_by_analogy": true}, {"formula": "CuS2", "space_group": "Pnnm", "share_of_atoms": 0.088, "formation_energy_eV_per_atom": -0.214, "structure_is_from": "the Materials Project"}, {"formula": "I2", "share_of_atoms": 0.01}], "energy_above_that_mixture_meV_per_atom": 147}, "measured": ["Measured at 173 K: a = 8.442 Å, b = 18.619 Å, c = 9.490 Å and β = 106.85° (Kim et al., Inorganic chemistry, 2016; COD 4346894). The relaxed volume is 4.9% smaller. In the measured cell, the relaxed fractional coordinates put every atom but H within 0.18 Å of its measured place, and every H within 0.37 Å. A measured place of H is often rough, above all where it was found with X-rays, which hardly see H and put it too near the atom that it is bonded to. One Cu atom's nearest Cu in the measured crystal lies at 2.88 Å, and in the relaxed one those two lie 2.66 Å apart. Either the calculation or the measurement may be at fault, since published coordinates are often much less sure than the cell."], "notes_on_the_results": {"notes": ["DFT reaches this structure both by itself and after a learned potential has taken the relaxation's first steps. No distortion of lower symmetry was looked for, except any that an order of spins or orbitals brings, so the crystal may be unstable against one.", "Through its 2 S and 2 I, Cu shares an edge with 1 Cu. That count leaves out C and O.", "The strongest bonds, judged by their lengths, form chains, and the shortest contact between those is H–H at 2.06 Å. Between atoms other than H it is C–O at 3.39 Å.", "The formation energy is relative to fcc Cu, H₂ molecules, graphite, O₂ molecules, orthorhombic S₈ and solid I₂.", "No moments survive from a start with parallel spins.", "The band gap is indirect, from the zone-boundary point k = (0.5, 0.5, −0.5) to the zone-boundary point k = (0.5, 0.5, 0). The least direct gap lies at the zone-boundary point k = (0.5, 0.5, 0). Here k is in the reciprocal axes of the conventional cell."]}, "run_times": {"relaxation_and_ground_state": ["The learned potential PET-MAD, first guess at the structure, which DFT may not use (68 atoms): 19 s on 4 vCPUs (Intel Xeon).", "r²SCAN+rVV10 single point, 3 runs (68 atoms): from 10 s (12 k-points) to 20 s (20 k-points, spin-polarised) on 16 vCPUs (AMD EPYC), summing to 48 s.", "r²SCAN+rVV10 relaxation, 3 runs (68 atoms): from 29 s (60 k-points, 2 steps) to 44 s (18 k-points, 14 steps) on 16 vCPUs (AMD EPYC), summing to 1.9 min.", "r²SCAN+rVV10 single point with band energies, 2 runs (68 atoms, 20 k-points): 21 s (bands at 31 k-points) and 24 s (bands at 46 k-points) on 16 vCPUs (AMD EPYC).", "r²SCAN+rVV10+SOC single point with band energies (68 atoms, 12 k-points, bands at 11 k-points): 35 s on 16 vCPUs (AMD EPYC).", "Together these used 65 vCPU-minutes."]}}